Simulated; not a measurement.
{"formula": "BaCaAgF7", "space_group": "P2_1/c", "property": "relaxed structure and formation energy", "method": {"name": "r²SCAN", "program": "dft", "known_error": "On oxides and halides in our tests, it missed measured formation enthalpies by 0.07 eV per atom and volumes by 1% on average. Its competing phases and elements may have used any of our builds. Put on one zero, their energies agreed within 0.13 meV per atom in nine of ten, but about one magnetic run in fifty ended in another state."}, "notes": ["DFT took every step of the relaxation. No distortion of lower symmetry was looked for, except any that an order of spins or orbitals brings, so the crystal may be unstable against one.", "The hull is built from a list of measured and predicted phases of these elements, in the same method. Most of those were relaxed by a learned potential and then loosely by DFT, which in a few left the potential's cell as it was.", "In our tests the cohesive energies of 22 transition metals missed by 0.4 eV per atom on average, and a compound carries its elements' errors in proportion.", "A label such as F1 counts that element's sites, in the structure's order.", "The formation energy is relative to fcc Ag, bcc Ba, fcc Ca and F₂ molecules.", "r²SCAN can choose the wrong magnetic order, or give one to a crystal that really has none."], "caution": "Some of these results are doubtful; see the notes after them.", "structure": {"cell": {"a": 5.692, "b": 10.957, "c": 9.592, "beta": 91.37}, "sites": [["Ag", "4e", 0.1944, 0.1558, 0.2957], ["Ba", "4e", 0.2742, 0.6526, 0.5225], ["Ca", "4e", 0.2941, 0.0721, 0.6408], ["F", "4e", 0.0016, 0.1941, 0.7239], ["F", "4e", 0.0836, 0.0536, 0.1268], ["F", "4e", 0.1112, 0.6088, 0.102], ["F", "4e", 0.2846, 0.2386, 0.4829], ["F", "4e", 0.3442, 0.0074, 0.3993], ["F", "4e", 0.4123, 0.017, 0.8519], ["F", "4e", 0.4958, 0.2455, 0.2245]], "relaxed_in": "r²SCAN", "before_relaxation": {"source": "a calculated one from the Alexandria database", "space_group": "P2_1/c", "cell": {"a": 5.852, "b": 11.083, "c": 9.785, "beta": 91.39}, "sites": [["Ag", "4e", 0.197, 0.1555, 0.2969], ["Ba", "4e", 0.2761, 0.6505, 0.5248], ["Ca", "4e", 0.2975, 0.0694, 0.6429], ["F", "4e", 0.0106, 0.1898, 0.7288], ["F", "4e", 0.0825, 0.0575, 0.1244], ["F", "4e", 0.1103, 0.6098, 0.1026], ["F", "4e", 0.2993, 0.2332, 0.4852], ["F", "4e", 0.3434, 0.0035, 0.399], ["F", "4e", 0.4129, 0.016, 0.8525], ["F", "4e", 0.4967, 0.2462, 0.2256]]}}, "values": {"formation_energy_eV_per_atom": -2.989, "energy_above_hull_meV_per_atom": 48, "cohesive_energy_eV_per_atom": 4.3, "band_gap_eV": 1.25, "gap_is_direct": true, "least_direct_gap_eV": 1.25, "density_g_per_cm3": 4.65, "volume_Å3_per_atom": 14.95, "magnetic_order": "antiferromagnetic", "kind_of_order_is_decided_in_this_method": true, "net_moment_μB_per_formula_unit": 0.0, "dimensions_of_bonding": 3, "is_polar": false, "nearest_neighbours_Å": {"Ag–F": 2.06, "Ca–F": 2.2, "Ba–F": 2.6}, "neighbours": {"Ag": "6 F at 2.06 to 2.10 Å [AgF₆ octahedron, angles 81 to 104°]", "Ba": "10 F at 2.60 to 3.27 Å [1 more F at 3.40 Å]", "Ca": "7 F at 2.20 to 2.45 Å", "F1 and F7": "1 Ag at 2.09 to 2.10 Å, 1 Ca at 2.29 to 2.43 Å and 2 Ba at 2.92 to 3.27 Å", "F2": "1 Ag at 2.06 Å and 2 Ba at 2.69 and 2.71 Å", "F3 and F4": "1 Ag at 2.07 to 2.08 Å, 1 Ca at 2.26 to 2.37 Å and 1 Ba at 2.78 to 2.88 Å", "F5": "1 Ag at 2.08 Å and 2 Ca at 2.28 and 2.45 Å", "F6": "1 Ca at 2.20 Å and 2 Ba at 2.60 and 2.61 Å"}, "shortest_distances_of_other_pairs_Å": {"Ag–Ca": 3.39, "Ag–Ba": 3.85, "Ca–Ca": 3.95}, "lowest_mixture_of_other_formulas": [{"formula": "BaAg2F8", "space_group": "I-4", "share_of_atoms": 0.55, "formation_energy_eV_per_atom": -2.065, "structure_is_by_analogy": true}, {"formula": "CaF2", "space_group": "Fm-3m", "share_of_atoms": 0.3, "formation_energy_eV_per_atom": -4.245, "structure_is_from": "the Materials Project"}, {"formula": "BaF2", "space_group": "Fm-3m", "share_of_atoms": 0.15, "formation_energy_eV_per_atom": -4.183, "structure_is_from": "the Materials Project"}], "energy_above_that_mixture_meV_per_atom": 48}, "notes_on_the_results": {"notes": ["Through its 6 F, Ag shares edges with 3 Ba and 2 Ca, and corners with 2 Ba and 2 Ca. Through its 10 F, Ba shares edges with 3 Ag, 4 Ba and 2 Ca, and corners with 2 Ag and 4 Ca. Through its 7 F, Ca shares edges with 2 Ag, 2 Ba and 1 Ca, and corners with 2 Ag and 4 Ba.", "Started from a learned potential's guess instead, DFT ends with 40 of the 40 atoms over 0.15 Å from the places that are given, by up to 0.38 Å for F, in a cell that is strained by up to 7%, and with other spins. That is 338 meV higher for all 40 atoms together, though on another k-mesh.", "Another structure of this formula, one from the Materials Project in space group P2_1/c too but with its atoms arranged differently, lies 8 meV per atom above the crystal.", "The band gap is direct, at the zone-boundary point k = (0.5, 0, 0). The conduction bands are as low at the zone-boundary point k = (0.5, 0.5, 0), to within 0.01 eV. Here k is in the reciprocal axes of the conventional cell.", "Without a U, the gap in r²SCAN of a compound with moments on an open d shell can be several times too narrow."]}, "run_times": {"relaxation_and_ground_state": ["The learned potential PET-MAD, first guess at the structure, which DFT may not use (40 atoms): 21 s on 4 vCPUs (AMD EPYC).", "r²SCAN single point, 22 runs: from 9 s (40 atoms, 12 k-points, spin-polarised, light settings) to 1.9 min (40 atoms, 72 k-points, spin-polarised) on 16 vCPUs, summing to 12 min.", "r²SCAN single point (40 atoms, 12 k-points, light settings): 26 s on 4 vCPUs (Intel Xeon).", "r²SCAN relaxation, 3 runs (40 atoms): from 14 s (36 k-points, 6 steps) to 46 s (16 k-points, spin-polarised, 5 steps) on 16 vCPUs, summing to 91 s.", "r²SCAN single point with band energies, 2 runs (40 atoms, 72 k-points, spin-polarised): 1.9 min (bands at 31 k-points) and 4.1 min (bands at 75 k-points) on 16 vCPUs (Intel Xeon).", "Together these used 5.1 vCPU-hours."]}}